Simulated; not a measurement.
{"material": "MoSTe on GaS", "family": "stacked monolayers of unlike semiconductors", "design": {"first": "GaS", "second": "MoSTe"}, "what": "The band offsets of one monolayer on another. The barrier for an electron is the second sheet's conduction edge less the first's, and for a hole the first's valence edge less the second's. Where a sheet's two faces are of different elements, the one named last faces the other sheet. A polar sheet's free structure may be given either way up. No sheet's stability was tested. Structures are Cartesian, in Å.", "method": "Each free sheet is relaxed in r²SCAN+rVV10 within its structure type, after a rough relaxation in PBEsol. Its band edges against the vacuum are HSE06's, with r²SCAN's shift by spin–orbit coupling. A slightly strained common cell, relaxed in r²SCAN+rVV10, adds the dipole that joining makes. It stands for a twisted or incommensurate stack, on which the spacing and binding depend. The sheets' mixing of states and screening of each other are left out, as are excitons, and an alloy is one ordered cell. All is in VASP, without spin polarisation.", "check_against_measurements": {"summary": "No barrier for electrons was scored against a measurement in this family. Five between dichalcogenides of Mo, W or Pt were missed by 0.07 eV on average (Baranowski 2017, Li 2021, Catanzaro 2023, Zhao 2024, Zhang 2025). The one that was found for another sheet, from MoS₂ into BN, is converted from two measurements for holes that disagree (Xing 2020, Huberich 2026), and the calculation is 1.3 eV under their mean. The barrier for holes failed its check, mostly through doubtful measurements that it missed by up to 2.8 eV, as from WSe₂ into SnS₂ (Zribi 2019). It was 0.4 to 0.5 eV too small into BN from three dichalcogenides (Ulstrup 2019, Sushko 2020, Magorrian 2022), and 0.4 too large from MoSe₂ into PbI₂ (Xiao 2020). From WS₂ into GaS it is 0.97 eV, against 0.58 for stoichiometric GaS and 0.92 for a sulphur-poor film (Lu 2021). The least change below is a guess from those misses. No binding energy was checked.", "properties": {"barrier for electrons": {"bar": "unchecked", "least_change_taken_as_resolved": "0.6 eV"}}, "failed": {"barrier for holes": "an error in a change of 1.12 eV, against a bar of 0.35 and 1.07 for predicting no change, mostly through three doubtful measurements among nine"}}, "caution": "Some of these results are doubtful; see the notes after them.", "first": {"name": "GaS", "formula": "GaS", "structure_type": "like GaSe, with pairs of bonded cations", "edges_against_the_facing_vacuum_eV": {"r2SCAN": {"valence": -6.477, "conduction": -3.628}, "HSE06": {"valence": -6.811, "conduction": -3.51}, "HSE06_with_spin_orbit_shift": {"valence": -6.807, "conduction": -3.509}}, "edges_in_this_cell's_zone": ["0.34 Å⁻¹ from Γ", "M"], "gap_eV": 3.297, "least_direct_gap_eV": 3.82, "vacuum_rise_from_far_to_facing_side_eV": 0.0, "before_relaxing": {"symbols": ["S", "Ga", "Ga", "S"], "cell": [[3.4958, 0.0, 0.0], [-1.7479, 3.027452, 0.0], [0.0, 0.0, 18.517846]], "positions": [[0.0, 2.018301, 7.0], [0.0, 0.0, 8.038923], [0.0, 0.0, 10.478923], [0.0, 2.018301, 11.517846]]}, "relaxed": {"symbols": ["S", "Ga", "Ga", "S"], "cell": [[3.574396, 0.0, 0.0], [-1.787198, 3.095518, 0.0], [0.0, 0.0, 18.595889]], "positions": [[-0.0, 2.063679, 7.0], [-0.0, 0.0, 8.078039], [-0.0, 0.0, 10.51785], [-0.0, 2.063679, 11.595889]]}}, "second": {"name": "MoSTe", "formula": "MoTeS", "structure_type": "trigonal prisms, like MoS₂", "edges_against_the_facing_vacuum_eV": {"r2SCAN": {"valence": -4.525, "conduction": -3.407}, "HSE06": {"valence": -4.752, "conduction": -3.243}, "HSE06_with_spin_orbit_shift": {"valence": -4.738, "conduction": -3.248}}, "edges_in_this_cell's_zone": ["0.06 Å⁻¹ from Γ", "K"], "gap_eV": 1.49, "least_direct_gap_eV": 1.747, "vacuum_rise_from_far_to_facing_side_eV": -1.564, "before_relaxing": {"symbols": ["S", "Mo", "Te"], "cell": [[3.1571, 0.0, 0.0], [-1.57855, 2.734129, 0.0], [0.0, 0.0, 17.622371]], "positions": [[-0.0, 1.822753, 7.0], [0.0, 0.0, 8.576602], [-0.0, 1.822753, 10.622371]]}, "relaxed": {"symbols": ["S", "Mo", "Te"], "cell": [[3.353592, 0.0, 0.0], [-1.676796, 2.904296, 0.0], [0.0, 0.0, 17.358721]], "positions": [[-0.0, 1.936197, 7.0], [-0.0, 0.0, 8.468787], [-0.0, 1.936197, 10.358721]]}}, "alignment": "type II, with electrons in GaS and holes in MoSTe, 1.23 eV apart", "barriers_from_first_into_second_eV": {"electron": 0.262, "hole": -2.069}, "stack": {"principal_strains": [[-0.0117, -0.0117], [0.0121, 0.0121]], "spacing_A": 3.718, "rigid_binding_meV_per_A2": 14.83, "rise_of_second_sheet_by_the_dipole_eV": 0.0, "before_relaxing": {"symbols": ["S", "Ga", "Ga", "S", "S", "Ga", "Ga", "S", "S", "Ga", "Ga", "S", "S", "Ga", "Ga", "S", "S", "Ga", "Ga", "S", "S", "Ga", "Ga", "S", "S", "Ga", "Ga", "S", "S", "Ga", "Ga", "S", "S", "Ga", "Ga", "S", "S", "Ga", "Ga", "S", "S", "Ga", "Ga", "S", "S", "Ga", "Ga", "S", "S", "Mo", "Te", "S", "Mo", "Te", "S", "Mo", "Te", "S", "Mo", "Te", "S", "Mo", "Te", "S", "Mo", "Te", "S", "Mo", "Te", "S", "Mo", "Te", "S", "Mo", "Te", "S", "Mo", "Te", "S", "Mo", "Te", "S", "Mo", "Te", "S", "Mo", "Te"], "cell": [[12.237672, 0.0, 0.0], [-6.118836, 10.598135, 0.0], [0.0, 0.0, 25.44661]], "positions": [[-1.019805, 8.831779, 7.0], [-3.059418, 8.831779, 8.078039], [-3.059418, 8.831779, 10.51785], [-1.019805, 8.831779, 11.595889], [-1.019806, 5.299067, 7.0], [-3.059418, 5.299067, 8.078039], [-3.059418, 5.299067, 10.51785], [-1.019806, 5.299067, 11.595889], [2.039613, 7.065423, 7.0], [0.0, 7.065423, 8.078039], [0.0, 7.065423, 10.51785], [2.039613, 7.065423, 11.595889], [5.099031, 8.831779, 7.0], [3.059418, 8.831779, 8.078039], [3.059418, 8.831779, 10.51785], [5.099031, 8.831779, 11.595889], [2.039612, 3.532712, 7.0], [0.0, 3.532712, 8.078039], [0.0, 3.532712, 10.51785], [2.039612, 3.532712, 11.595889], [5.099031, 5.299067, 7.0], [3.059418, 5.299067, 8.078039], [3.059418, 5.299067, 10.51785], [5.099031, 5.299067, 11.595889], [-4.079224, 7.065423, 7.0], [6.118836, 7.065423, 8.078039], [6.118836, 7.065423, 10.51785], [-4.079224, 7.065423, 11.595889], [2.039612, 0.0, 7.0], [0.0, 0.0, 8.078039], [0.0, 0.0, 10.51785], [2.039612, 0.0, 11.595889], [5.09903, 1.766356, 7.0], [3.059418, 1.766356, 8.078039], [3.059418, 1.766356, 10.51785], [5.09903, 1.766356, 11.595889], [8.158449, 3.532712, 7.0], [6.118836, 3.532712, 8.078039], [6.118836, 3.532712, 10.51785], [8.158449, 3.532712, 11.595889], [8.158449, 0.0, 7.0], [6.118836, 0.0, 8.078039], [6.118836, 0.0, 10.51785], [8.158449, 0.0, 11.595889], [-1.019806, 1.766356, 7.0], [9.178254, 1.766356, 8.078039], [9.178254, 1.766356, 10.51785], [-1.019806, 1.766356, 11.595889], [8.782235, 1.256988, 18.44661], [10.194274, 2.615723, 16.977823], [8.782235, 1.256988, 15.087889], [6.428836, 3.702712, 18.44661], [7.840875, 5.061447, 16.977823], [6.428836, 3.702712, 15.087889], [5.487477, 0.441747, 18.44661], [6.899516, 1.800482, 16.977823], [5.487477, 0.441747, 15.087889], [4.075438, 6.148435, 18.44661], [5.487477, 7.50717, 16.977823], [4.075438, 6.148435, 15.087889], [3.134079, 2.887471, 18.44661], [4.546117, 4.246206, 16.977823], [3.134079, 2.887471, 15.087889], [-3.926117, 10.224641, 18.44661], [3.604758, 0.985241, 16.977823], [-3.926117, 10.224641, 15.087889], [1.72204, 8.594159, 18.44661], [3.134078, 9.952893, 16.977823], [1.72204, 8.594159, 15.087889], [0.78068, 5.333194, 18.44661], [2.192719, 6.691929, 16.977823], [0.78068, 5.333194, 15.087889], [-0.160679, 2.07223, 18.44661], [1.251359, 3.430964, 16.977823], [-0.160679, 2.07223, 15.087889], [5.016797, 9.4094, 18.44661], [0.31, 0.17, 16.977823], [5.016797, 9.4094, 15.087889], [-1.572718, 7.778917, 18.44661], [-0.16068, 9.137652, 16.977823], [-1.572718, 7.778917, 15.087889], [9.723594, 4.517953, 18.44661], [-1.102039, 5.876688, 16.977823], [9.723594, 4.517953, 15.087889], [7.370196, 6.963676, 18.44661], [-3.455437, 8.322411, 16.977823], [7.370196, 6.963676, 15.087889]]}, "relaxed": {"symbols": ["S", "Ga", "Ga", "S", "S", "Ga", "Ga", "S", "S", "Ga", "Ga", "S", "S", "Ga", "Ga", "S", "S", "Ga", "Ga", "S", "S", "Ga", "Ga", "S", "S", "Ga", "Ga", "S", "S", "Ga", "Ga", "S", "S", "Ga", "Ga", "S", "S", "Ga", "Ga", "S", "S", "Ga", "Ga", "S", "S", "Ga", "Ga", "S", "S", "Mo", "Te", "S", "Mo", "Te", "S", "Mo", "Te", "S", "Mo", "Te", "S", "Mo", "Te", "S", "Mo", "Te", "S", "Mo", "Te", "S", "Mo", "Te", "S", "Mo", "Te", "S", "Mo", "Te", "S", "Mo", "Te", "S", "Mo", "Te", "S", "Mo", "Te"], "cell": [[12.237672, 0.0, 0.0], [-6.118836, 10.598135, 0.0], [0.0, 0.0, 25.67076]], "positions": [[-1.019717, 8.831496, 7.000508], [-3.059063, 8.832134, 8.092736], [-3.057746, 8.83189, 10.524733], [-1.017311, 8.836257, 11.622649], [-1.019314, 5.299317, 7.000531], [9.178222, 5.298854, 8.090098], [9.179391, 5.298166, 10.523069], [-1.021401, 5.300419, 11.626021], [2.03941, 7.065607, 7.000609], [0.000122, 7.065648, 8.093111], [0.00061, 7.065202, 10.527731], [2.0412, 7.06256, 11.626383], [5.098803, 8.831158, 7.000637], [3.059264, 8.831851, 8.092952], [3.057793, 8.830889, 10.526192], [5.100875, 8.828677, 11.615711], [2.039105, 3.532482, 7.000541], [-0.000479, 3.532794, 8.093015], [-0.000435, 3.533892, 10.526769], [2.036999, 3.534424, 11.623532], [5.099314, 5.298926, 7.000261], [3.059688, 5.298897, 8.090125], [3.059292, 5.299361, 10.524248], [5.09997, 5.296975, 11.623177], [8.158491, 7.065889, 7.000496], [6.119205, 7.064837, 8.092777], [6.1193, 7.063827, 10.52486], [8.163141, 7.065704, 11.61794], [2.039992, 0.000176, 7.000639], [-0.000292, 9e-05, 8.089657], [-0.000964, 0.000409, 10.520592], [2.03733, 0.00287, 11.613995], [5.098811, 1.766748, 7.000079], [3.059793, 1.766831, 8.09288], [3.060012, 1.768622, 10.525294], [5.099, 1.767704, 11.623249], [8.158282, 3.532511, 7.0], [6.11912, 3.532604, 8.093062], [6.119386, 3.532783, 10.526023], [8.159228, 3.533409, 11.624978], [8.158935, -0.000148, 7.000212], [6.119024, 0.000593, 8.090096], [6.119, 0.000678, 10.522966], [8.156787, -0.001492, 11.623577], [-1.020207, 1.766841, 7.000446], [9.177661, 1.76649, 8.093025], [9.176908, 1.766328, 10.525708], [-1.023857, 1.763791, 11.61944], [8.782117, 1.257318, 18.668647], [10.195065, 2.61643, 17.212962], [8.784284, 1.259471, 15.337743], [6.429498, 3.702375, 18.668899], [7.840086, 5.060431, 17.212716], [6.427186, 3.702947, 15.335916], [5.488611, 0.44115, 18.668827], [6.899735, 1.800446, 17.211562], [5.488371, 0.437659, 15.337833], [4.074081, 6.14854, 18.669757], [5.48541, 7.507612, 17.215488], [4.072211, 6.151631, 15.338011], [3.134275, 2.887758, 18.669106], [4.546143, 4.246717, 17.212444], [3.136766, 2.885834, 15.338717], [-3.925904, 10.225048, 18.670525], [3.606363, 0.984807, 17.214626], [-3.925039, 10.221183, 15.347142], [1.722085, 8.592386, 18.66939], [3.132752, 9.953955, 17.214044], [1.721123, 8.595287, 15.336454], [0.781091, 5.334097, 18.668696], [2.191923, 6.692569, 17.212368], [0.782002, 5.333379, 15.335051], [-0.15976, 2.072805, 18.669784], [1.253143, 3.432065, 17.213532], [-0.155071, 2.073843, 15.341854], [5.015242, 9.409151, 18.67076], [0.310485, 0.170793, 17.217127], [5.016244, 9.413989, 15.345642], [-1.572061, 7.778063, 18.669208], [-0.160697, 9.136201, 17.212874], [-1.574927, 7.774564, 15.339162], [-2.515027, 4.517515, 18.668491], [-1.101888, 5.875517, 17.212553], [-2.514008, 4.518231, 15.336643], [7.369158, 6.962726, 18.670033], [-3.455758, 8.320384, 17.216314], [7.36482, 6.9637, 15.343145]]}}, "notes_on_the_results": {"warnings": ["One barrier is too near zero for this method to settle the type of alignment."]}, "run_times": ["r²SCAN+rVV10 relaxation of a free sheet in VASP, on 9×9 k-points (4 atoms): 364 s on 16 vCPUs (AMD EPYC).", "r²SCAN and HSE06 bands of a free sheet in VASP, on 18×18 k-points, 2 runs (3 to 4 atoms): 262 to 616 s each on 16 vCPUs (AMD EPYC, Intel Xeon).", "r²SCAN bands of a free sheet with spin–orbit coupling in VASP, on 36×36 k-points, 2 runs (3 to 4 atoms): 470 to 1,015 s each on 16 vCPUs (AMD EPYC, Intel Xeon).", "r²SCAN+rVV10 relaxation of a free sheet in VASP, on 10×10 k-points (3 atoms): 472 s on 16 vCPUs (Intel Xeon).", "r²SCAN+rVV10 search for the stack's spacing in VASP, on 2×2 k-points (87 atoms): 1,175 s on 60 vCPUs (Intel Xeon).", "r²SCAN+rVV10 relaxation of the stack in VASP, on 2×2 k-points (87 atoms): 1,082 s on 60 vCPUs (Intel Xeon).", "r²SCAN+rVV10 energy and dipole of the stack in VASP, on 2×2 k-points (87 atoms): 575 s on 60 vCPUs (Intel Xeon).", "r²SCAN+rVV10 energy and dipole of the stack's lower sheet in VASP, on 2×2 k-points (48 atoms): 965 s on 60 vCPUs (AMD EPYC).", "r²SCAN+rVV10 energy and dipole of the stack's upper sheet in VASP, on 2×2 k-points (39 atoms): 272 s on 60 vCPUs (Intel Xeon)."]}